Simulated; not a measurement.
{"formula": "Sr2Pd4AgSb3", "space_group": "P-4m2", "property": "electric field gradients and quadrupole couplings", "method": {"name": "r²SCAN", "program": "our DFT code", "known_error": "In our tests on 74 crystals, 83 quadrupole couplings of various elements lay typically 10% from the measured ones, and within 25% four times in five, though small ones can be far off."}, "notes": ["The gradients are for atoms at rest. Vzz is the tensor's principal value of largest size. A coupling is the size of eQVzz/h, for the isotope's tabulated quadrupole moment Q (Stone, IAEA, INDC(NDS)-0833, 2021). A site's number counts its element's sites in the structure's order.", "Spin–orbit coupling is left out, which can move the gradients at and beside Sb. In our tests it moved some heavy elements' by next to nothing, and Bi's in Bi₂Se₃ by over half."], "caution": "Some of these results are doubtful; see the notes after them.", "structure": {"cell": {"a": 4.633, "c": 10.624}, "sites": [["Sr", "2g", 0, 0.5, 0.25], ["Pd", "1a", 0, 0, 0], ["Pd", "1b", 0.5, 0.5, 0], ["Pd", "2g", 0, 0.5, 0.6278], ["Ag", "1c", 0.5, 0.5, 0.5], ["Sb", "1d", 0, 0, 0.5], ["Sb", "2g", 0, 0.5, 0.8723]], "relaxed_in": "r²SCAN", "starting_structure": "a calculated one from the Alexandria database"}, "values": {"sites": {"Sr": {"Vzz_1e21_V_per_m2": -0.39, "asymmetry": 0.78, "isotope": "87Sr", "quadrupole_coupling_size_MHz": 2.85, "highest_NQR_line_MHz": 0.451}, "Pd1": {"Vzz_1e21_V_per_m2": 2.04, "asymmetry": 0.0, "isotope": "105Pd", "quadrupole_coupling_size_MHz": 32.5, "highest_NQR_line_MHz": 9.74}, "Pd2": {"Vzz_1e21_V_per_m2": 2.41, "asymmetry": 0.0, "isotope": "105Pd", "quadrupole_coupling_size_MHz": 38.4, "highest_NQR_line_MHz": 11.5}, "Pd3": {"Vzz_1e21_V_per_m2": 5.21, "asymmetry": 0.27, "isotope": "105Pd", "quadrupole_coupling_size_MHz": 83.1, "highest_NQR_line_MHz": 24.6}, "Ag": {"Vzz_1e21_V_per_m2": 6.14, "asymmetry": 0.0}, "Sb1": {"Vzz_1e21_V_per_m2": -5.59, "asymmetry": 0.0, "Vzz_axis": "along c", "isotope": "121Sb", "quadrupole_coupling_size_MHz": 73.4, "highest_NQR_line_MHz": 22.0}, "Sb2": {"Vzz_1e21_V_per_m2": 0.92, "asymmetry": 0.09, "Vzz_axis": "along c (towards a neighbouring Pd)", "isotope": "121Sb", "quadrupole_coupling_size_MHz": 12.1, "highest_NQR_line_MHz": 3.63}}}, "ground_state": {"method": "r²SCAN", "program": "our DFT code", "energy_above_hull_meV_per_atom": 0, "magnetic_order": "none"}, "notes_on_the_results": {"notes": ["By Löwdin's projections, Sb1's p orbital along the axis of Vzz holds 1.24 electrons, and the two across it 1.22 each on average; Sb2's p orbital along the axis of Vzz holds 1.15 electrons, and the two across it 1.20 each on average. These counts move charge from anions to cations, so they compare only between sites with like neighbours, and to about 0.03 electron. In our tests an imbalance of under 0.2 electron followed the gradient poorly.", "The gradient at Pd1, Pd2 and Pd3 is what is left of large parts that cancel. In our repeats of gradients over 0.3 × 10²¹ V/m² that passed our other checks, our DFT code's and VASP's sizes differed by over a quarter at 3 of 36 sites of Pd and 12 of 55 of Pt.", "At Sr, Pd1, Pd2, Pd3 and Ag, a coarser mesh of k-points may change the gradient by up to a quarter, or by 0.04 × 10²¹ V/m² where it is small."]}, "run_times": {"this_property": ["Our DFT code, r²SCAN single point with electric field gradients (10 atoms, 1,690 k-points): 48 s on 16 vCPUs (AMD EPYC).", "Our DFT code, r²SCAN single point with electric field gradients (10 atoms, 784 k-points): 72 s on 4 vCPUs (AMD EPYC).", "Our DFT code, r²SCAN single point (10 atoms, 384 k-points): 52 s on 4 vCPUs (AMD EPYC).", "Together these used 21 vCPU-minutes."]}}